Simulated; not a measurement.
{"title": "The residual resistivity of NiAl (CsCl type) with Ta on sites of Al, 11.8 for each 100 of all its sites, which is 24% of its Al sites", "composition, at.%": {"Ni": 50.0, "Al": 38.2, "Ta": 11.8}, "the perfect crystal": "NiAl (CsCl type), Pm-3m (221)", "series": ["The residual resistivity of NiAl (CsCl type) with Ta on sites of Al", "The residual resistivity of NiAl (CsCl type) with defects, about 12 for each 100 of all the crystal's sites", "The residual resistivity of aluminides with Ta on sites of Al, about 12 for each 100 of all the crystal's sites"], "method": "The Kubo–Greenwood formula, summed by our own script on the levels and velocities of plane-wave PAW DFT in VASP 6.6.1, in PBEsol, r²SCAN and LDA, all on structures that PBEsol relaxed at 400 eV on 2×2×2 k-points. Each method has one self-consistent run on each cell, on 8 other inequivalent k-points, at 400 eV, with a Gaussian smearing of 0.1 eV and the PBE PAW datasets Al, Ni and Ta. The moments are collinear and began parallel, but were free to turn over, and no other magnetic order was tried. Each spin's resistivity is fitted alone, and the two are combined in parallel, as if no spin flipped. PBEsol comes first, since r²SCAN tends to overestimate metals' moments. Since weak moments are easily lost, each run's charge first settled without spin, and moments of 0.4 μB on each Ni then had 20 steps of plain mixing, before Pulay's. The atoms' relaxation lacked that care, and may have had smaller moments or none. The perfect crystal was run without spin. A periodic cell conducts perfectly by itself, so each one's conductivity, as a mean over directions, was summed with an added scattering rate η of 0.1 to 0.5 eV (a Lorentzian's half width), and fitted to 1/(ρ + aη) + cη. The result is the cells' mean ρ, and the extrapolation is our own. The atoms are at rest, so it leaves out phonons, as well as grain boundaries, surfaces, spin–orbit coupling and localisation beyond the cell.", "structures found by": "Three supercells of different shapes each had 106 Ni and 106 Al sites. In each, 25 random Al atoms were replaced by Ta. Each cell was shaken and relaxed on the learned potential PET-MAD, and PBEsol then relaxed its atoms and its cell. The disorder is frozen in, and wasn't annealed. We didn't calculate whether the crystal would hold so much, or would hold it in this form, so a real film may instead have other defects, clusters or a second phase.", "our tests": "We compared about 680 of our results with about 3 defects for each 100 sites, in PBEsol, with the dilute limit by another method and program, which they needn't match exactly. In hosts with ample carriers, about 530 defects with no spin gave a median of 0.99 times that limit, with four fifths between 0.78 and 1.22 times, and all between 0.3 and 2.5. Another 70 weak scatterers, whose limit is under 5 µΩ·cm, gave 0.8 to 2.3 times, and 34 that were run with spin 0.2 to 1.9. In semimetals and other hosts with few carriers, 46 gave 0.1 to 3.3 times. That leaves out the cases that we call unresolved and ten whose guests lay in another place, and no larger amount was compared. The functionals share these errors, so their spread is no bound on them.", "lab check": "This method narrowly passed its lab check on crystals. r²SCAN (or PBEsol, for three with moments) was off by a factor of 1.32 on average, where our limit for passing is 1.35, against the measured residual resistivities of 21 crystals with 2 to 26% of vacancies or solutes. It gave 0.6 to 1.3 times the measured value, but 3.5 times for one nitride whose perfect crystal is unstable. It put in the right order all ten pairs that differ only in amount, and whose measured values differ by over 20%. None had interstitials or exchanged atoms, and none was of NiAl, TiN, Ru, Mo, Rh or Ir.", "doubts": ["Its moments began parallel, and its electrons' spins never flip. Unaligned moments or spin–orbit coupling could raise the value. r²SCAN tends to overestimate metals' moments."], "results": {"PBEsol": {"the residual resistivity, in µΩ·cm": 108, "the same from each cell alone, µΩ·cm": [108, 102, 115], "the same from η of 0.2 to 0.6 eV, µΩ·cm": 109, "the same for each spin alone, along the starting moments and against them, as a mean over the cells with spin, µΩ·cm": [220, 220], "the same for the perfect crystal, which should give zero, µΩ·cm": 0.3, "states at the Fermi level, per eV and atom": 0.56, "the perfect crystal's states there": 0.39, "mean and largest size of an atom's moment, μB": [0.0, 0.02], "each cell's net moment and the sum of its atoms' moments' sizes, μB": [[0.0, 0.0], [0.0, 0.0], [0.0, 0.0]]}, "r²SCAN": {"the residual resistivity, in µΩ·cm": 107, "the same from each cell alone, µΩ·cm": [106, 101, 114], "the same from η of 0.2 to 0.6 eV, µΩ·cm": 108, "the same for each spin alone, along the starting moments and against them, as a mean over the cells with spin, µΩ·cm": [220, 210], "the same for the perfect crystal, which should give zero, µΩ·cm": 0.3, "states at the Fermi level, per eV and atom": 0.51, "the perfect crystal's states there": 0.38, "mean and largest size of an atom's moment, μB": [0.01, 0.62], "each cell's net moment and the sum of its atoms' moments' sizes, μB": [[1.6, 2.6], [1.8, 2.1], [2.2, 3.4]]}, "LDA": {"the residual resistivity, in µΩ·cm": 109, "the same from each cell alone, µΩ·cm": [108, 103, 116], "the same from η of 0.2 to 0.6 eV, µΩ·cm": 110, "the same for each spin alone, along the starting moments and against them, as a mean over the cells with spin, µΩ·cm": [220, 220], "the same for the perfect crystal, which should give zero, µΩ·cm": 0.3, "states at the Fermi level, per eV and atom": 0.55, "the perfect crystal's states there": 0.39, "mean and largest size of an atom's moment, μB": [0.0, 0.0], "each cell's net moment and the sum of its atoms' moments' sizes, μB": [[0.0, 0.0], [0.0, 0.0], [0.0, 0.0]]}}, "the methods' range, as % of their mean": 2, "the resistivity over the number of defects for each 100 of all the sites, µΩ·cm": {"PBEsol": 9.2, "r²SCAN": 9.1, "LDA": 9.2}, "the relaxed cells, in PBEsol": {"density, g/cm³": 8.18, "the perfect crystal's density, g/cm³": 6.1, "swelling over the perfect crystal with as many sites, % by volume (unsure by 0.5 points or more)": 6.0, "the largest principal strain of any cell against the perfect crystal, at equal volumes, % (unsure by up to 2 points)": 1.5, "rms move of the atoms from their sites, Å": 0.12, "shortest and typical distance from an atom of the first element to the nearest of the second, Å": {"Ta–Ta": [2.62, 2.92], "Ta–Al": [2.79, 2.88], "Ta–Ni": [2.41, 2.51], "Al–Al": [2.72, 2.84], "Al–Ni": [2.28, 2.47], "Ni–Ni": [2.49, 2.81]}}, "the first cell": {"vectors, Å": [[0.016, -11.669, 5.832], [2.929, -5.846, -11.679], [14.518, 2.891, 2.904]], "atoms, Å": [["Al", 4.47, -10.26, -7.4], ["Al", 4.41, -16.01, -4.38], ["Al", 4.41, -13.12, -4.43], ["Al", 4.4, -10.21, -1.45], ["Al", 4.36, -10.23, 1.41], ["Al", 4.36, -10.18, 4.36], ["Al", 4.4, -7.24, -4.34], ["Al", 4.39, -7.39, -1.4], ["Al", 4.37, -7.36, 1.42], ["Al", 4.37, -7.32, 4.34], ["Al", 4.35, -4.35, -7.35], ["Al", 4.36, -4.44, 1.39], ["Al", 7.29, -10.24, -7.37], ["Al", 4.34, -13.15, 1.43], ["Al", 4.37, -1.46, 1.44], ["Al", 7.32, -16.01, -4.41], ["Al", 7.28, -13.11, -4.41], ["Al", 7.35, -13.09, -1.52], ["Al", 7.34, -10.19, -4.4], ["Al", 7.3, -10.21, -1.47], ["Al", 7.33, -10.26, 1.43], ["Al", 7.36, -7.33, -7.4], ["Al", 7.34, -7.36, -1.38], ["Al", 7.29, -7.35, 1.46], ["Al", 7.25, -7.32, 4.33], ["Al", 7.3, -4.36, -7.41], ["Al", 7.37, -4.49, -1.3], ["Al", 7.28, -4.46, 1.43], ["Al", 7.34, -1.46, -1.43], ["Al", 10.18, -7.3, -7.34], ["Al", 10.23, -16.03, -4.4], ["Al", 10.2, -13.16, -1.47], ["Al", 10.23, -10.19, -4.4], ["Al", 10.2, -10.24, 1.5], ["Al", 10.23, -10.22, 4.37], ["Al", 10.18, -7.28, -4.42], ["Al", 10.19, -7.3, -1.41], ["Al", 10.2, -7.36, 1.49], ["Al", 10.17, -7.35, 4.33], ["Al", 13.12, -13.17, -4.44], ["Al", 10.21, -4.36, -7.38], ["Al", 10.12, -4.44, -4.37], ["Al", 10.22, -4.44, -1.37], ["Al", 10.19, -4.42, 1.48], ["Al", 10.15, -4.46, 4.31], ["Al", 10.23, -1.49, -1.4], ["Al", 10.2, -1.46, 1.46], ["Al", 13.0, -7.28, -7.39], ["Al", 10.14, 1.48, 1.42], ["Al", 13.04, -13.18, -1.39], ["Al", 13.07, -10.23, -1.42], ["Al", 13.09, -10.24, 1.45], ["Al", 13.09, -10.23, 4.36], ["Al", 12.99, -7.28, -4.45], ["Al", 12.98, -7.24, -1.38], ["Al", 13.07, -7.32, 1.48], ["Al", 13.08, -7.33, 4.37], ["Al", 13.05, -7.25, 7.31], ["Al", 13.04, -4.36, -7.31], ["Al", 13.02, -4.4, -4.38], ["Al", 13.05, -4.41, -1.42], ["Al", 13.07, -4.45, 1.51], ["Al", 13.05, -4.43, 4.36], ["Al", 13.06, -1.5, -4.35], ["Al", 13.15, -1.51, -1.46], ["Al", 15.97, -4.37, -7.26], ["Al", 16.0, -13.17, -1.48], ["Al", 15.91, -10.17, 1.36], ["Al", 1.41, -13.05, 1.46], ["Al", 15.98, -7.3, -1.51], ["Al", 1.43, -10.23, -1.47], ["Al", 1.45, -10.23, 1.45], ["Al", 1.48, -10.19, 4.38], ["Al", 15.93, -4.52, -4.49], ["Al", 1.4, -7.42, -1.39], ["Al", 1.5, -7.4, 1.46], ["Al", 4.46, -13.18, -7.32], ["Al", 1.42, -4.38, -1.39], ["Al", 1.52, -4.39, 1.41], ["Al", 1.43, -1.35, -1.4], ["Al", 4.43, -7.26, -10.25], ["Ni", 0.18, -5.92, 2.83], ["Ni", 2.95, -17.46, -5.8], ["Ni", 2.99, -14.61, -5.87], ["Ni", 2.89, -14.54, -2.99], ["Ni", 3.14, -11.66, -5.92], ["Ni", 2.91, -11.61, -2.97], ["Ni", 2.87, -11.65, -0.02], ["Ni", 2.9, -11.63, 2.92], ["Ni", 3.05, -8.77, -8.83], ["Ni", 3.02, -8.78, -5.97], ["Ni", 2.91, -8.78, -2.85], ["Ni", 2.9, -8.84, 0.02], ["Ni", 2.93, -8.8, 2.88], ["Ni", 2.94, -5.85, -8.78], ["Ni", 2.94, -6.06, -6.02], ["Ni", 2.78, -6.08, -2.72], ["Ni", 2.88, -5.95, 0.0], ["Ni", 2.95, -5.9, 2.84], ["Ni", 2.79, -14.38, -0.05], ["Ni", 2.75, -2.71, -2.81], ["Ni", 2.93, -2.87, -0.05], ["Ni", 2.95, 0.05, 0.02], ["Ni", 5.87, -14.6, -5.84], ["Ni", 5.86, -14.56, -2.97], ["Ni", 5.88, -11.67, -5.87], ["Ni", 5.85, -11.65, -2.95], ["Ni", 5.85, -11.66, -0.03], ["Ni", 5.78, -11.6, 2.8], ["Ni", 5.91, -8.8, -8.86], ["Ni", 5.91, -8.76, -5.88], ["Ni", 5.88, -8.72, -2.92], ["Ni", 5.86, -8.8, 0.02], ["Ni", 5.82, -8.79, 2.86], ["Ni", 5.82, -8.74, 5.83], ["Ni", 5.88, -5.81, -8.84], ["Ni", 5.91, -5.81, -6.08], ["Ni", 5.93, -5.9, -2.68], ["Ni", 5.81, -5.92, 0.02], ["Ni", 5.8, -5.89, 2.85], ["Ni", 5.87, -2.88, -6.08], ["Ni", 5.98, -3.08, -2.59], ["Ni", 5.83, -2.97, 0.01], ["Ni", 5.82, -2.99, 2.84], ["Ni", 5.8, 0.03, 0.06], ["Ni", 8.77, -14.57, -2.98], ["Ni", 8.7, -11.68, -5.87], ["Ni", 8.76, -11.66, -2.96], ["Ni", 8.77, -11.69, -0.01], ["Ni", 8.82, -11.67, 2.97], ["Ni", 8.77, -8.75, -5.87], ["Ni", 8.78, -8.71, -2.95], ["Ni", 8.78, -8.79, 0.03], ["Ni", 8.73, -8.79, 2.92], ["Ni", 8.71, -8.76, 5.78], ["Ni", 8.77, -5.82, -8.81], ["Ni", 8.76, -5.8, -5.98], ["Ni", 8.78, -5.87, -2.81], ["Ni", 8.8, -5.92, 0.09], ["Ni", 8.73, -5.9, 2.87], ["Ni", 8.75, -2.99, -5.97], ["Ni", 8.78, -3.03, -2.73], ["Ni", 8.78, -2.95, 0.06], ["Ni", 8.69, -2.97, 2.87], ["Ni", 8.74, 0.0, 0.0], ["Ni", 11.66, -14.58, -2.96], ["Ni", 11.68, -11.7, -5.9], ["Ni", 11.69, -11.76, -2.89], ["Ni", 11.59, -11.7, 0.04], ["Ni", 11.65, -11.71, 2.91], ["Ni", 11.62, -8.79, -5.92], ["Ni", 11.63, -8.68, -2.88], ["Ni", 11.61, -8.78, 0.05], ["Ni", 11.66, -8.77, 2.92], ["Ni", 11.66, -8.76, 5.79], ["Ni", 11.62, -5.81, -8.79], ["Ni", 11.58, -5.8, -5.88], ["Ni", 11.58, -5.84, -2.92], ["Ni", 11.61, -5.86, 0.09], ["Ni", 11.64, -5.92, 2.91], ["Ni", 11.6, -5.9, 5.75], ["Ni", 11.58, -2.99, -5.82], ["Ni", 11.59, -3.0, -2.88], ["Ni", 11.66, -2.96, 0.05], ["Ni", 11.58, -2.98, 2.92], ["Ni", 11.7, -0.01, 0.02], ["Ni", 11.57, 0.09, 2.94], ["Ni", 14.5, -14.6, -2.9], ["Ni", 14.45, -11.83, -2.84], ["Ni", 14.56, -11.72, -0.04], ["Ni", 14.56, -11.66, 2.91], ["Ni", 14.29, -8.76, -6.04], ["Ni", 14.3, -8.56, -2.8], ["Ni", 14.47, -8.71, -0.04], ["Ni", 14.49, -8.75, 2.9], ["Ni", 14.5, -8.71, 5.83], ["Ni", 14.38, -5.85, -5.91], ["Ni", 14.38, -5.87, -2.93], ["Ni", 14.48, -5.87, 0.0], ["Ni", 14.51, -5.93, 2.94], ["Ni", 14.55, -5.89, 5.8], ["Ni", 14.49, -2.95, -5.82], ["Ni", 14.53, -3.01, -2.96], ["Ni", 14.55, -3.04, 0.05], ["Ni", 14.57, -3.05, 2.98], ["Ni", 14.52, 0.02, 0.03], ["Ni", 14.5, 0.07, 2.97], ["Ta", 4.36, -13.09, -1.51], ["Ta", 4.42, -10.16, -4.4], ["Ta", 4.47, -7.32, -7.38], ["Ta", 4.38, -4.38, -4.43], ["Ta", 4.27, -4.46, -1.53], ["Ta", 4.43, -1.41, -1.5], ["Ta", 7.25, -10.24, 4.35], ["Ta", 7.28, -7.17, -4.42], ["Ta", 10.21, -13.11, -4.42], ["Ta", 7.22, -4.36, -4.36], ["Ta", 7.25, -4.43, 4.33], ["Ta", 7.18, -1.6, -4.34], ["Ta", 7.29, -1.46, 1.45], ["Ta", 10.21, -10.23, -1.47], ["Ta", 10.13, -1.55, -4.35], ["Ta", 13.14, -10.2, -4.34], ["Ta", 16.0, -10.19, -4.47], ["Ta", 13.1, -1.52, 1.52], ["Ta", 13.05, -1.51, 4.43], ["Ta", 13.05, 1.53, 1.49], ["Ta", 15.94, -10.17, -1.61], ["Ta", 15.93, -7.4, -4.4], ["Ta", 16.02, -4.47, -1.54], ["Ta", 16.0, -1.51, -4.37], ["Ta", 1.62, -4.38, -4.29]]}, "run_times": ["relaxations with the learned potential PET-MAD, and not DFT, 4 runs (212 atoms): 32 to 53 s each on 4 vCPUs (AMD EPYC, Intel Xeon).", "PBEsol test for moments, in VASP, 4 runs (212 atoms): 1,815 to 2,770 s each on 32 vCPUs (AMD EPYC).", "PBEsol relaxation, in VASP, 6 runs (212 atoms): 535 to 11,305 s each on 32 vCPUs (AMD EPYC, Intel Xeon).", "r²SCAN single point with optical matrix elements, in VASP, 6 runs (212 atoms): 2,941 to 21,844 s each on 32 vCPUs (AMD EPYC, Intel Xeon).", "PBEsol single point with optical matrix elements, in VASP, 6 runs (212 atoms): 1,692 to 9,120 s each on 32 vCPUs (AMD EPYC).", "LDA single point with optical matrix elements, in VASP, 6 runs (212 atoms): 1,559 to 8,414 s each on 32 vCPUs (AMD EPYC)."]}